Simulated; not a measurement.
{"formula": "Pd2Pt2SeS3", "space_group": "P-4m2", "property": "Bader charges", "method": {"name": "r²SCAN, with Bader's analysis of the density", "program": "our DFT code", "known_error": "In our tests on over 100 crystals, our DFT code's and VASP's mean charges of an element differed by 0.01 e in the median, and by about 0.3 e at most, in perchlorates, where our DFT code's match a calculation with all the electrons."}, "notes": ["Sites are numbered by element in the order of the structure's list, and are given only where an element's atoms differ by 0.05 e or more.", "A Bader charge is not an oxidation state: in a salt it's usually smaller, and in an alloy it also counts how the atoms share the space.", "Our own script averages the atoms' charges, and gives any maximum of the density on a bond between two like atoms of a non-metal or metalloid to those atoms.", "Electrons between the atoms, as in an electride, count as an atom's unless the density has a maximum there.", "The values leave out spin–orbit coupling."], "caution": "The crystal's structure or ground state is in some doubt; see the notes after the results.", "structure": {"cell": {"a": 3.531, "c": 12.473}, "sites": [["Pd", "2g", 0, 0.5, 0.1338], ["Pt", "2g", 0, 0.5, 0.6215], ["Se", "1a", 0, 0, 0], ["S", "1d", 0, 0, 0.5], ["S", "2e", 0, 0, 0.2573]], "relaxed_in": "r²SCAN", "starting_structure": "a calculated one, made by putting other elements into a structure from the Materials Project or the Crystallography Open Database and relaxing it with the learned potential PET-OMat"}, "values": {"mean_charges_e": {"Pd": 0.3, "Pt": 0.31, "Se": -0.21, "S": -0.34}, "charges_of_unlike_sites_e": {"S1": -0.3, "S2": -0.36}, "mean_basin_volumes_Å3": {"Pd": 19.4, "Pt": 20.8, "Se": 21.8, "S": 17.7}}, "ground_state": {"method": "r²SCAN", "program": "our DFT code", "energy_above_hull_meV_per_atom": 20, "magnetic_order": "none"}, "notes_on_the_results": {"notes": ["The remaining notes are on the crystal's structure and ground state.", "The ground state's bands, in r²SCAN, touch or overlap only slightly, and that functional can close a real gap.", "Spin–orbit coupling takes the ground state's density of states at the Fermi level from 0.07 to 0.04 per eV per atom."]}, "run_times": {"this_property": ["Our DFT code, r²SCAN single point with Bader charges (8 atoms, 588 k-points): 33 s on 4 vCPUs (AMD EPYC)."]}}